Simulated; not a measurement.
{"formula": "Cu2VTe3", "space_group": "P2_1/m", "property": "magnetic ground state among collinear orders", "method": {"name": "r²SCAN+rVV10", "program": "dft", "known_error": "On metals of V to Ni other than oxides and halides in our tests, it told rightly whether a magnet has a net moment or is an antiferromagnet in 82 of 96, made strong magnets' net moments 14% too large on average, and gave moments to 13 of 22 that have no magnetic order. Its competing phases and elements may have used any of our builds. Put on one zero, their energies agreed within 0.13 meV per atom in nine of ten, but about one magnetic run in fifty ended in another state."}, "notes": ["The moments are spins alone, and a site's is that within a sphere whose radius is about 0.4 of its atom's shortest bond.", "A label such as Cu1 counts that element's sites, in the structure's order.", "The values with spin–orbit coupling rest on a further run, with no atom moved and the spins started along c. All the others leave it out.", "Plain r²SCAN's moments in the antiferromagnetic metals that we tested were about right where the measured ones are large, but 1 to 2 μB too high where those are about 2 μB or less. Plain r²SCAN also gives moments, small or large, to many metals that have no magnetic order."], "caution": "Some of these results are doubtful; see the notes after them.", "values": {"magnetic_order": "antiferromagnetic", "kind_of_order_is_decided_in_this_method": true, "net_moment_μB_per_formula_unit": 0.0, "site_moments_μB": {"Cu1": [0.04, -0.04], "Cu2": [0.05, -0.05], "V": [1.74, -1.74], "Te1": [0.08, -0.08], "Te2": [0.07, -0.07], "Te3": [0.1, -0.1]}, "with_spin_orbit": {"sizes_of_spin_moments_μB": {"V": 1.74}}, "without_it_on_the_same_k_points": {"sizes_of_spin_moments_μB": {"V": 1.73}}, "list_of_orders": [{"order": "the ground state's order (spins opposed in none of the V–V pairs at 3.79 Å, none at 5.09 Å, all at 6.62 Å and none at 6.94 Å)", "energy_meV_per_magnetic_atom": -8.8}, {"order": "spins opposed in none of the V–V pairs at 3.79 Å, none at 5.09 Å, all at 6.62 Å and all at 6.94 Å", "energy_meV_per_magnetic_atom": -3.8}, {"order": "parallel spins", "energy_meV_per_magnetic_atom": 0}, {"order": "spins opposed in none of the V–V pairs at 3.79 Å, none at 5.09 Å, none at 6.62 Å and all at 6.94 Å", "energy_meV_per_magnetic_atom": 5.0}, {"order": "spins opposed in all of the V–V pairs at 3.79 Å, half at 5.09 Å, half at 6.62 Å and half at 6.94 Å", "energy_meV_per_magnetic_atom": 35}]}, "structure": {"cell": {"a": 7.548, "b": 3.798, "c": 10.309, "beta": 105.72}, "sites": [["Cu", "2e", 0.0427, 0.25, 0.4326], ["Cu", "2e", 0.5849, 0.25, 0.0831], ["V", "2e", 0.2302, 0.25, 0.7087], ["Te", "2e", 0.5833, 0.25, 0.8284], ["Te", "2e", 0.7167, 0.25, 0.482], ["Te", "2e", 0.9358, 0.25, 0.1734]], "relaxed_in": "r²SCAN+rVV10", "starting_structure": "a calculated one from the Alexandria database"}, "ground_state": {"method": "r²SCAN+rVV10", "program": "dft", "energy_above_hull_meV_per_atom": 53}, "notes_on_the_results": {"notes": ["By their coarse meshes of k-points, the list's energies can be several meV off.", "Spins are parallel out to 5.11 Å, and opposed in all of the V–V pairs at 6.56 Å and in none at 6.94 Å. The spins form (001) layers 4.1 to 5.8 Å apart, two up and two down.", "This is the lowest state found from ten collinear starts. The list's distances and energies, per V, are from rougher runs with fewer k-points, on the structure relaxed from parallel spins. With the two compared states relaxed and with the full k-points, this state lies 10.7 meV per V below parallel spins. The list leaves out further states, from +42 up."]}}